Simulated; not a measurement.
{"material": "amorphous In₈₈Sn₇Si₅ oxide", "family": "amorphous oxide semiconductors", "design": {"base": "In", "second": "Si", "second_percent": 5, "third": "Sn", "third_percent": 7, "fourth": null, "fourth_percent": 0}, "nominal_atomic_percent": {"In": 34.38, "O": 60.94, "Si": 1.95, "Sn": 2.73}, "method": "One cell of this glass, which learned potentials quenched from the melt and DFT then relaxed. One cell's values scatter about the glass's. Springs kept the hot anions from pairing. So fast a quench leaves more disorder than a real glass has, and the composition may really crystallise or unmix. VASP then calculated the cells in r²SCAN+rVV10 at one k-point, without spin. A cell counts as relaxed if no force is over 0.15 eV/Å. A learned potential proposes how the ions follow a strain or a field, and directions in which it slides are pinned. That can leave one cell's modulus a fifth too high. The moduli are Voigt's averages, an upper bound. Neighbours are counted within 1.32 times the cation's usual distance to its three nearest anions, and their means are over the cations. The mean bond length averages each kind of bond's median. The formation energy is from the elements' crystals and molecules, whose runs had their own cutoff and k-meshes, with no correction. The electrons' responses are plain r²SCAN's. The spectrum is of independent electrons on a finer mesh, with the empty bands raised by HSE06's shift. Tauc's line is fitted where α is 30,000 to 200,000 per cm, and no gap is given where it ends well below the cells' lowest transitions. The index is at 633 nm, from ε∞ in a finite field, with that spectrum's dispersion.", "check_against_measurements": {"summary": "Against measurements on dense films and bulk glasses of oxides and oxynitrides, this method's mean error, and its root-mean-square error in a change, were: density 1% low and 5% (45 cases); Young's modulus 18% low and 21% (29 cases); index 1% high and 3% (34 cases); dielectric constant κ 3% low and 37% (76 cases); Tauc gap 13% low and 23% (31 cases, and 1 with no value). Over amorphous materials of all sorts, they were 1% high and 2% for 50 bond lengths, and 1% high and 13% for 53 coordination numbers. No formation energy or thermal conductivity was compared.", "properties": {"density": {"bar": "met", "least_change_taken_as_resolved": "12%"}, "Young's modulus": {"bar": "missed, with an error in a change of 21% (23% among films), against a bar of 11% and 64% for predicting no change", "least_change_taken_as_resolved": "26%"}, "refractive index": {"bar": "missed, with an error in a change of 4.1% among films, against a bar of 3.5% and 19% for predicting no change", "least_change_taken_as_resolved": "7%"}, "dielectric constant κ": {"bar": "missed, with an error in a change of 37% (45% among films), against a bar of 15% and 90% for predicting no change", "least_change_taken_as_resolved": "57%"}, "mean bond length": {"bar": "missed, with an error in a change of 2.7% among films, against a bar of 2% and 22% for predicting no change", "least_change_taken_as_resolved": "4%"}, "mean coordination number": {"bar": "missed, with an error in a change of 13% (15% among films), against a bar of 10% and 69% for predicting no change", "least_change_taken_as_resolved": "17%"}}}, "atoms_in_the_cell": {"In": 34, "O": 61, "Si": 2, "Sn": 3}, "density_g_per_cm3": 6.718, "youngs_modulus_gpa": 104.949, "mean_coordination": 5.692, "mean_bond_length_angstrom": 2.138, "formation_energy_ev_per_atom": -1.842, "bulk_modulus_gpa": 102.675, "shear_modulus_gpa": 39.465, "failures": [], "structure_from_the_learned_potential": {"cubic_cell_side_angstrom": 10.966, "positions_angstrom": {"In": [[8.54, 10.494, 7.565], [7.776, 4.331, 7.282], [4.542, 3.994, 2.951], [2.235, 1.123, 2.788], [9.104, 7.092, 1.542], [5.247, 10.843, 8.34], [7.443, 4.175, 1.01], [10.348, 2.321, 7.106], [3.276, 7.965, 7.858], [5.974, 6.911, 0.489], [10.694, 10.404, 10.043], [4.823, 4.986, 6.409], [6.135, 9.571, 2.823], [7.461, 9.772, 10.953], [6.78, 6.542, 4.152], [1.891, 5.057, 5.006], [9.417, 10.24, 4.107], [0.916, 7.325, 10.496], [2.149, 2.426, 10.625], [0.624, 10.346, 6.686], [1.899, 5.056, 8.437], [6.65, 7.109, 8.206], [6.371, 9.154, 5.742], [9.795, 7.343, 7.436], [0.739, 9.14, 1.92], [1.193, 4.915, 1.667], [8.334, 1.86, 9.882], [3.259, 7.382, 2.91], [5.691, 1.611, 5.621], [4.981, 1.584, 0.829], [9.453, 4.313, 4.158], [10.327, 1.718, 1.404], [9.76, 4.926, 9.931], [3.29, 10.219, 4.964]], "O": [[3.829, 9.634, 9.221], [2.941, 5.988, 6.725], [8.995, 3.41, 5.888], [1.997, 0.94, 4.89], [6.813, 6.026, 6.271], [1.192, 4.273, 10.315], [2.616, 9.669, 2.983], [6.729, 2.571, 4.206], [1.637, 7.187, 1.559], [6.864, 2.206, 1.638], [4.844, 1.429, 9.629], [8.269, 5.591, 3.012], [8.027, 8.533, 7.159], [7.704, 8.693, 4.254], [4.065, 0.841, 6.695], [10.575, 5.884, 0.659], [5.718, 5.199, 1.633], [5.202, 8.407, 7.217], [7.946, 5.984, 0.124], [5.276, 5.184, 4.404], [1.16, 1.182, 7.558], [10.19, 6.504, 5.52], [7.344, 8.338, 1.559], [0.096, 6.275, 8.751], [1.273, 2.715, 1.783], [1.607, 9.379, 10.904], [8.451, 5.999, 8.402], [5.252, 10.611, 4.474], [2.892, 5.242, 2.955], [10.147, 8.622, 0.279], [9.681, 0.846, 8.605], [6.694, 0.078, 6.682], [2.398, 9.271, 6.524], [6.401, 8.212, 9.921], [5.262, 5.387, 8.553], [5.561, 10.467, 0.945], [10.3, 7.951, 3.112], [7.728, 0.199, 3.186], [3.035, 0.594, 0.789], [5.122, 7.949, 3.864], [0.364, 4.697, 3.616], [4.189, 1.999, 2.803], [9.746, 0.369, 5.932], [10.579, 9.243, 8.218], [3.506, 3.507, 5.365], [4.011, 3.397, 0.105], [1.601, 7.172, 4.448], [1.037, 3.754, 6.628], [0.497, 1.222, 10.643], [8.963, 0.292, 0.309], [9.09, 2.462, 3.038], [9.231, 3.409, 8.553], [10.926, 0.003, 2.672], [3.136, 3.27, 8.345], [5.946, 3.184, 7.17], [7.197, 10.935, 9.255], [10.784, 9.03, 5.256], [2.655, 6.83, 9.429], [4.298, 8.047, 1.125], [9.262, 3.265, 0.35], [6.84, 3.349, 10.039]], "Si": [[0.032, 7.557, 4.569], [7.582, 1.819, 3.065]], "Sn": [[5.015, 3.426, 9.214], [2.547, 2.233, 6.582], [3.611, 9.697, 0.212]]}}, "structure_relaxed_by_dft": {"cubic_cell_side_angstrom": 10.936, "positions_angstrom": {"In": [[8.52, 10.462, 7.547], [7.769, 4.292, 7.271], [4.563, 3.961, 3.001], [2.236, 1.084, 2.789], [9.072, 7.085, 1.534], [5.243, 10.857, 8.332], [7.447, 4.189, 1.048], [10.332, 2.296, 7.084], [3.283, 7.921, 7.842], [5.947, 6.884, 0.449], [10.671, 10.383, 10.013], [4.817, 4.982, 6.401], [6.118, 9.595, 2.804], [7.469, 9.729, 10.914], [6.714, 6.542, 4.103], [1.919, 5.017, 4.96], [9.374, 10.181, 4.108], [0.913, 7.306, 10.454], [2.143, 2.405, 10.587], [0.638, 10.315, 6.658], [1.888, 5.032, 8.406], [6.653, 7.081, 8.152], [6.348, 9.165, 5.718], [9.784, 7.327, 7.373], [0.743, 9.116, 1.915], [1.187, 4.871, 1.631], [8.317, 1.864, 9.879], [3.282, 7.298, 2.879], [5.63, 1.629, 5.592], [4.971, 1.591, 0.834], [9.441, 4.369, 4.204], [10.287, 1.719, 1.439], [9.728, 4.923, 9.897], [3.289, 10.126, 4.94]], "O": [[3.859, 9.589, 9.183], [2.91, 5.941, 6.697], [8.969, 3.359, 5.871], [1.98, 0.891, 4.911], [6.838, 5.946, 6.2], [1.177, 4.254, 10.285], [2.61, 9.694, 2.941], [6.642, 2.667, 4.179], [1.633, 7.173, 1.554], [6.847, 2.217, 1.641], [4.836, 1.454, 9.618], [8.233, 5.583, 3.002], [8.005, 8.508, 7.113], [7.684, 8.679, 4.229], [4.053, 0.81, 6.713], [10.544, 5.879, 0.651], [5.717, 5.213, 1.688], [5.18, 8.267, 7.11], [7.918, 5.979, 0.103], [5.06, 5.365, 4.386], [1.167, 1.162, 7.591], [10.176, 6.402, 5.472], [7.302, 8.308, 1.561], [0.11, 6.26, 8.69], [1.277, 2.679, 1.795], [1.601, 9.357, 10.852], [8.448, 5.985, 8.359], [5.224, 10.633, 4.458], [2.872, 5.172, 2.904], [10.089, 8.61, 0.267], [9.655, 0.843, 8.594], [6.684, 0.108, 6.656], [2.385, 9.209, 6.506], [6.408, 8.2, 9.862], [5.243, 5.406, 8.547], [5.556, 10.444, 0.922], [10.271, 7.935, 3.108], [7.678, 0.253, 3.256], [3.033, 0.6, 0.761], [5.078, 8.012, 3.842], [0.372, 4.678, 3.583], [4.177, 1.975, 2.806], [9.739, 0.36, 5.913], [10.556, 9.213, 8.199], [3.578, 3.426, 5.352], [3.994, 3.417, 0.117], [1.618, 7.152, 4.419], [1.048, 3.708, 6.563], [0.484, 1.217, 10.643], [8.93, 0.298, 0.342], [9.051, 2.514, 3.056], [9.229, 3.393, 8.536], [10.859, 10.918, 2.693], [3.129, 3.259, 8.324], [5.93, 3.175, 7.175], [7.184, 10.917, 9.232], [10.705, 8.926, 5.318], [2.659, 6.793, 9.412], [4.28, 8.009, 1.097], [9.248, 3.272, 0.367], [6.832, 3.368, 10.029]], "Si": [[0.039, 7.501, 4.549], [7.548, 1.87, 3.089]], "Sn": [[5.003, 3.448, 9.208], [2.545, 2.193, 6.573], [3.604, 9.671, 0.203]]}}, "run_times": ["melt and quench on the learned potential PET-MAD-S 1.6 (with VASP's single points, to correct its pressure), 6 runs (97 to 100 atoms): 2,424 to 5,713 s each on 16 vCPUs (AMD EPYC, Intel Xeon).", "r²SCAN+rVV10 relaxation in VASP, 6 runs (97 to 100 atoms): 533 to 2,156 s each on 16 vCPUs (AMD EPYC, Intel Xeon).", "r²SCAN response to a field in VASP, 4 runs (97 to 100 atoms): 2,749 to 4,772 s each on 16 vCPUs (AMD EPYC).", "r²SCAN+rVV10 force constants in VASP, 4 runs (97 to 100 atoms): 824 to 2,204 s each on 16 vCPUs (AMD EPYC, Intel Xeon).", "r²SCAN+rVV10 elastic constants in VASP, 6 runs (97 to 100 atoms): 1,359 to 3,117 s each on 16 vCPUs (AMD EPYC, Intel Xeon).", "HSE06 levels in VASP, 4 runs (97 to 100 atoms): 189 to 362 s each on 16 vCPUs (AMD EPYC, Intel Xeon).", "r²SCAN optical spectrum in VASP, 4 runs (97 to 100 atoms): 1,443 to 2,835 s each on 16 vCPUs (AMD EPYC, Intel Xeon)."]}